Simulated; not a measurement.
{"formula": "ZnGeP2", "space_group": "I-42d", "property": "a first look at the phonon spectrum and its stability", "method": {"name": "harmonic phonons in a learned potential, starting from the crystal as relaxed in r²SCAN", "program": "the learned potential PET-OMat", "settings": {"potential": "PET-OMat"}, "run_in": "PET-OMat", "by_quantity": ["standard entropy: PET-OMat, harmonic, on a structure that the potential relaxed and DFT didn't, at 298 K", "heat capacity: PET-OMat, harmonic, at constant volume, on a structure that the potential relaxed and DFT didn't, at 298 K", "highest phonon at Γ without LO–TO splitting: PET-OMat, harmonic, on a structure that the potential relaxed and DFT didn't"], "in_general": "The potential, and not DFT, relaxes the crystal. Force constants come from moving each atom in a supercell. A potential has no electric fields or spins, so the LO–TO splitting is missing. In PET-MAD, 14 of 217 non-magnetic crystals known at room temperature have imaginary modes, and nine in ten of the stable ones' entropies lie within 8% of measured ones (CRC Handbook; Robie and Hemingway, 1995). The potential gives the forces, and no DFT is run. Our own scripts relax the crystal, and find the force constants and frequencies at the calculated wavevectors. phonopy interpolates, and the scripts sum over its modes."}, "notes": ["Dispersion: every mode's frequency in cm⁻¹ along three lines from Γ, in the reciprocal axes of the conventional cell, up to the wave that doubles the primitive cell. A point with * is interpolated."], "values": {"has_no_imaginary_phonon_by_a_learned_potential": true, "lowest_optical_phonon_at_Γ_(negative_if_imaginary)_by_a_learned_potential_in_cm⁻¹": 97, "highest_phonon_at_Γ_without_the_LO_shift_by_a_learned_potential_in_cm⁻¹": 378, "lowest_phonon_among_the_waves_that_double_the_cell_(negative_if_imaginary)_by_a_learned_potential_in_cm⁻¹": 77, "most_imaginary_phonon_(negative_or_0_if_there_is_none)_by_a_learned_potential_in_cm⁻¹": 0, "top_of_the_phonon_spectrum_by_a_learned_potential_in_cm⁻¹": 381, "mean_phonon_frequency_by_a_learned_potential_in_cm⁻¹": 235, "ratio_of_the_lowest_phonon_gap's_upper_edge_to_its_lower_(1_if_there_is_no_gap)_by_a_learned_potential": 1.27, "zero-point_energy_by_a_learned_potential_in_meV_per_atom": 43.8, "vibrational_entropy_at_298_K_by_a_learned_potential_in_J/(K·mol_of_atoms)": 27.0, "harmonic_heat_capacity_at_298_K_by_a_learned_potential_in_J/(K·mol_of_atoms)": 22.0}, "structure": {"cell": {"a": 5.447, "c": 10.73}, "sites": [["Zn", "4a", 0, 0, 0], ["Ge", "4b", 0, 0, 0.5], ["P", "8d", 0.2542, 0.25, 0.125]], "relaxed_in": "r²SCAN", "starting_structure": "a measured one from the Crystallography Open Database"}, "notes_on_the_results": {"notes": ["Harmonic phonons in the learned potential PET-OMat, which learned PBE, from moving each atom in a supercell at least 15 Å across. The potential itself relaxed the crystal, to 20.48 Å³ per atom, and every value here is for that structure, which DFT didn't relax. The potential has no electric fields, so a polar insulator's LO–TO splitting is missing, and the top of its spectrum may be too low.", "Stability: no mode is imaginary at the wavevectors that were calculated, and the interpolation finds none between them, though it can miss a weak instability to a uniform strain.", "At Γ the optical modes are at 97 (×2), 119, 120, 141 (×2), 198 (×2), 235, 310, 313, 315 (×2), 326, 343, 346 (×2), 359 (×2), 367 and 378 cm⁻¹. The whole spectrum's top is 381 cm⁻¹.", "On the zone's boundary, where a wave doubles the cell, the lowest mode at each point is 77 cm⁻¹ at q = (1/2, 1/2, 0), 85 cm⁻¹ at q = (0, 0, 1) and 86 cm⁻¹ at q = (1/2, 0, 1/2). The softest has 49% of its kinetic energy on Zn, 26% on Ge and 25% on P, and moves the atoms mostly perpendicular to c. Zn moves furthest. Here q is in the reciprocal axes of the conventional cell.", "Branches, with each element's share of their kinetic energy: 12 from 0 to 235 cm⁻¹ (44% Zn, 39% Ge, 18% P); 12 from 297 to 381 cm⁻¹ (82% P, 11% Ge). The gap between them is 62 cm⁻¹ wide, and the frequency of its upper edge is 1.27 times that of its lower edge.", "The mean frequency is 235 cm⁻¹. By element it is 150 for Zn, 190 for Ge and 301 for P. At 298 K the root-mean-square displacement along one axis, averaged over all directions, is 0.097 Å for Zn, 0.081 Å for Ge and 0.083 Å for P.", "The zero-point energy is 43.8 meV per atom, and the vibrational free energy, with it, is 3 meV per atom at 298 K, −109 at 600 K and −317 at 1000 K. At 298 K the entropy is 27.0 and the heat capacity at constant volume 22.0 J/(K·mol of atoms), which is 88% of 3R. These leave out anharmonicity, thermal expansion and any part of the electrons or spins.", "Along (ζ, 0, 0), ζ = 0: 0 (×3), 97 (×2), 119, 120, 141 (×2), 198 (×2), 235, 310, 313, 315 (×2), 326, 343, 346 (×2), 359 (×2), 367, 378; ζ = 1/4*: 50, 56, 82, 104, 105, 115, 120, 137, 139, 191, 193, 222, 305, 313, 319, 319, 324, 328, 348, 355, 365, 366, 370, 379; ζ = 1/2: 85, 88, 90, 95, 119, 124, 130, 135, 155, 178, 185, 201, 297, 310, 313, 325, 326, 331, 350, 350, 370, 371, 374, 378; ζ = 3/4*: 88, 89, 95, 101, 103, 110, 115, 116, 163, 164, 205, 213, 302, 307, 320, 325, 335, 341, 350, 353, 365, 368, 369, 370; ζ = 1: 85 (×2), 87 (×2), 102 (×2), 105 (×2), 158 (×2), 222 (×2), 309 (×2), 324 (×2), 351 (×2), 351 (×2), 357 (×2), 366 (×2).", "Along (ζ, ζ, 0), ζ = 0: as above; ζ = 1/8*: 30, 39, 64, 97, 107, 117, 119, 138, 140, 194, 196, 228, 308, 313, 317, 317, 325, 333, 348, 354, 360, 365, 369, 379; ζ = 1/4: 56, 77, 95, 99, 106, 117, 121, 126, 140, 191, 198, 216, 304, 311, 319, 320, 327, 329, 349, 353, 364, 369, 371, 381; ζ = 3/8*: 77, 84, 86, 94, 97, 99, 110, 137, 155, 192, 209, 213, 304, 310, 318, 318, 336, 339, 350, 352, 359, 366, 371, 376; ζ = 1/2: 77 (×2), 80 (×2), 91 (×2), 127 (×2), 180 (×2), 216 (×2), 307 (×2), 317 (×2), 347 (×2), 351 (×2), 355 (×2), 370 (×2).", "Along (0, 0, ζ), ζ = 0: as above; ζ = 1/4*: 30 (×2), 43, 96 (×2), 117, 118, 135 (×2), 202 (×2), 228, 312, 314, 314 (×2), 335, 345, 346 (×2), 359 (×2), 367, 378; ζ = 1/2: 55 (×2), 82, 95 (×2), 112, 113, 123 (×2), 211 (×2), 212, 312 (×2), 316, 318, 346 (×2), 348 (×2), 358 (×2), 366, 378; ζ = 3/4*: 74 (×2), 91 (×2), 104, 105, 111 (×2), 123, 189, 219 (×2), 310 (×2), 321, 323, 350, 350, 350 (×2), 357 (×2), 363, 374; ζ = 1: 85 (×2), 87 (×2), 102 (×2), 105 (×2), 158 (×2), 222 (×2), 309 (×2), 324 (×2), 351 (×2), 351 (×2), 357 (×2), 366 (×2)."]}, "run_times": {"this_calculation": ["The learned potential PET-OMat, relaxation, and finite-displacement phonons in a supercell (256 atoms, 48 displacements): 33 s on 4 vCPUs (AMD EPYC).", "phonopy, phonon spectrum and thermal properties from given force constants (8 atoms): 2 s on 4 vCPUs (Intel Xeon).", "phonopy, phonon dispersion from given force constants (8 atoms): 1 s on 4 vCPUs (Intel Xeon).", "Together these used 2.4 vCPU-minutes."]}}